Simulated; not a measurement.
{"formula": "PbC2O4·2H2O", "space_group": "Pnma", "property": "band gap", "method": {"name": "HSE06, without phonons or spin–orbit coupling, but for the values that name the coupling", "program": "dft", "known_error": "In our tests on crystals other than halides to which it gave 4 to 6 eV, HSE06 missed 14 measured band gaps by 0.4 eV on average, nearly always too narrow, and 28 edges of absorption by as much, either way."}, "notes": ["HSE06's band edges were sought on its k-mesh, at points where the ground state's bands lie at or near their edges, and where its own levels pointed to a narrower gap. So a place that symmetry doesn't fix is usually taken from those bands, and is only rough.", "The change that spin–orbit coupling makes to the gap is from HSE06 made self-consistent with it.", "Coordinates of k are in the reciprocal axes of the conventional cell."], "structure": {"cell": {"a": 9.454, "b": 7.719, "c": 7.426}, "sites": [["Pb", "4c", 0.099, 0.25, 0.0443], ["H", "8d", 0.1034, 0.6515, 0.672], ["H", "8d", 0.1645, 0.1494, 0.4564], ["C", "8d", 0.1304, 0.6493, 0.2744], ["O", "4c", 0.1154, 0.25, 0.5052], ["O", "4c", 0.3627, 0.25, 0.2405], ["O", "8d", 0.0486, 0.5746, 0.1655], ["O", "8d", 0.2105, 0.5737, 0.3833]], "relaxed_in": "r²SCAN+rVV10", "starting_structure": "a calculated one from the Materials Project"}, "values": {"band_gap_eV": 4.32, "gap_type": "indirect", "valence_top_at": "Γ", "conduction_bottom_at": "near k = (0, 0, 0.42)", "least_direct_gap_eV": 4.36, "least_direct_gap_at": "Γ", "band_gap_with_spin_orbit_eV": 4.25, "least_direct_gap_with_spin_orbit_eV": 4.31}, "ground_state": {"method": "r²SCAN+rVV10", "program": "dft", "energy_above_hull_meV_per_atom": 55, "band_gap_eV": 3.28, "band_gap_with_spin_orbit_eV": 3.23, "magnetic_order": "none"}, "run_times": {"this_property": ["HSE06 single point with band energies, 2 runs (52 atoms): 26 s (8 k-points, bands at 2 k-points) and 33 s (12 k-points, bands at 7 k-points) on 16 vCPUs (AMD EPYC).", "HSE06+SOC single point with band energies (52 atoms, 8 k-points, bands at 2 k-points): 1.7 min on 32 vCPUs (AMD EPYC).", "Together these used 71 vCPU-minutes."]}}